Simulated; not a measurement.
{"material": "amorphous SiO₂/largely crystalline HfO₂ with an oxide layer of 75% V and 25% La", "family": "dipole layers between amorphous silica and largely crystalline hafnia", "design": {"dopant": "La", "codopant": "V", "share": 75}, "added_cations_1e14_per_cm2": {"La": 1.81, "V": 5.44}, "method": "Learned potentials made this structure. NEP89 quenched the two films, and PET-MAD relaxed them, and then, with every mass set to 25 u, melted the middle of the stack at 5000 K, held it at 3200 K for 4.5 ps, cooled it to 1400 K in 9 ps and then to 100 K, and relaxed it. r²SCAN at 500 eV (PAW, Γ point, dipole correction) then relaxed it for up to 12 steps, towards 0.12 eV/Å. Atoms tagged 0 stayed where the potentials put them, and those tagged 2 moved as one body. The undoped stacks' and crystalline oxides' values were calculated beforehand in the DFT code, with the same PAW files. A threshold shift is the vacuum step of a blank, which is the same stack with a layer of HfO₂, less this stack's.", "check_against_measurements": "This method missed its check: for six elements, differences between mean shifts were 0.32 V off, where 0.25 was allowed and predicting no change gives 0.44. That supports a large change's direction, and not its size. The other quantities are unchecked. No measured shift was compared for V.", "limits": "There is no silicon channel, gate metal or fixed charge, and the layer was put at the interface by hand. The potentials have no explicit long-range electrostatics. PET-MAD's energies favour large dipoles more than r²SCAN's do, so it probably exaggerates differences between layers. The slab's free faces can set its gap. The melt's height is fixed by an assumed volume for each oxide, which the added thickness mostly repeats.", "note": "This is one small glass. Its step scatters from glass to glass by 0.6 to 1.2 V, depending on the layer, so only the mean of many is a prediction. A state's shares are as the DFT code divides it among the atoms, and another division would give other shares.", "zero_of_the_shifts": "The blank only adds HfO₂ to HfO₂, which should shift nothing, yet its vacuum step lies 0.26 ± 0.05 V from that of the stack with no layer, for an unknown cause. So the zero of these shifts is unsure by about that much, and those from the blank were mostly more negative than the measured ones.", "threshold_shift_of_all_cells_V": {"mean": -0.343, "standard_error": 0.073, "cells": 127, "mean_from_the_stack_with_no_layer": -0.077}, "r2SCAN": {"vacuum_step_hafnia_less_silica_eV": -0.978, "slab_gap_eV": 2.279, "highest_filled_state_shares": {"Si": 0.0, "O": 0.95, "Hf": 0.05, "V": 0.0, "La": 0.0}, "lowest_empty_state_shares": {"Si": 0.01, "O": 0.25, "Hf": 0.0, "V": 0.73, "La": 0.01}, "threshold_shift_V": -0.875, "largest_force_left_eV_per_angstrom": 0.07, "dopants": {"La": {"effective_coordination_number": 5.64, "oxygen_bond_angstrom": 2.48, "share_of_its_oxygens_on_Si": 0.21, "share_of_its_oxygens_on_Hf": 0.5}, "V": {"effective_coordination_number": 3.77, "oxygen_bond_angstrom": 1.723, "share_of_its_oxygens_on_Si": 0.32, "share_of_its_oxygens_on_Hf": 0.27}}, "Si_O_Si_bridges": 44, "oxygens_on_one_Si": 8, "O_O_bonds": 0}, "structure_from_the_learned_potentials": {"cell_angstrom": [10.5, 10.5, 30.0], "elements": "Si Si Si O O O O O Si O O O O O O O O O Si O Si O O O Si O O O O O Si O Si O O Si Si O Si Si Si O O O Si O O O Si O O Si O Si Si O O O O O O O O Si O O O Si Si O Si Si Hf O O Hf Hf O Hf O O O O O O Hf O Hf O Hf Hf O O Hf Hf O O O O Hf O O Hf O O O O Hf Hf Hf O Hf O O O O O Hf O O O O O Hf O Hf Hf O Hf O O O Hf O Hf O O O O O Hf O O O O O O O O O V O O O V O O O V O O La V O La O V O V O", "tags": "10100011001001011011010010101011010110001111011001101101000110010101100012212221222112122222121212221112112111221111212111212122111122222121112111111111111111111111111111", "positions_angstrom": [[4.838, 8.715, 11.258], [5.356, 6.507, 5.938], [5.213, 2.503, 9.104], [4.18, 5.397, 5.777], [1.628, 4.806, 5.706], [1.114, 8.47, 7.872], [1.638, 10.409, 12.63], [1.79, 5.631, 15.399], [8.049, 5.33, 6.15], [6.78, 2.412, 8.603], [9.175, 1.156, 13.081], [6.089, 2.103, 6.086], [2.906, 4.525, 8.001], [1.283, 0.292, 15.311], [0.042, 10.028, 6.074], [9.222, 3.333, 11.686], [8.125, 3.456, 18.967], [6.75, 5.894, 5.345], [3.611, 5.333, 9.15], [5.726, 9.996, 11.649], [1.043, 8.726, 6.28], [5.434, 8.054, 9.886], [2.514, 9.02, 5.721], [9.442, 9.755, 8.406], [0.621, 1.66, 9.576], [4.476, 9.098, 7.624], [4.13, 6.448, 14.599], [7.927, 3.803, 6.658], [3.327, 9.222, 10.978], [8.487, 1.21, 6.855], [10.112, 4.197, 10.654], [1.928, 0.889, 10.154], [0.017, 8.71, 9.03], [0.47, 5.292, 11.456], [3.513, 2.834, 6.064], [1.929, 10.021, 11.068], [8.907, 1.748, 11.593], [0.571, 7.324, 5.62], [4.574, 1.642, 6.438], [4.758, 7.742, 8.458], [2.357, 0.304, 14.034], [9.848, 1.116, 10.454], [4.975, 1.852, 10.572], [2.862, 1.885, 14.184], [0.358, 5.767, 6.059], [0.68, 3.252, 9.865], [0.751, 9.117, 10.417], [5.62, 6.753, 7.521], [9.351, 6.058, 8.584], [2.957, 5.417, 10.6], [9.06, 4.891, 9.65], [4.083, 9.208, 6.044], [4.853, 4.144, 9.278], [1.999, 5.542, 11.869], [9.804, 0.37, 7.278], [9.667, 7.394, 9.403], [4.896, 7.964, 5.319], [0.142, 5.61, 7.68], [4.504, 1.344, 8.042], [7.386, 1.444, 11.268], [2.626, 4.636, 13.1], [0.369, 1.413, 7.982], [4.37, 0.25, 5.62], [2.651, 5.988, 14.054], [9.456, 5.36, 5.323], [2.069, 6.911, 12.808], [3.315, 7.041, 8.625], [5.514, 7.023, 13.806], [5.879, 1.095, 11.678], [8.207, 6.273, 7.47], [3.06, 4.377, 6.378], [7.349, 2.369, 7.067], [6.445, 7.608, 19.241], [9.908, 5.224, 24.625], [6.411, 8.03, 24.68], [8.192, 10.126, 20.506], [1.161, 9.182, 24.249], [9.91, 10.473, 24.626], [8.158, 3.931, 24.254], [10.376, 1.711, 17.295], [1.16, 7.712, 22.859], [1.158, 5.187, 22.667], [2.908, 5.224, 24.62], [1.121, 6.184, 19.127], [6.324, 5.139, 16.344], [2.91, 1.348, 23.15], [10.173, 7.4, 17.105], [8.161, 9.18, 24.253], [6.406, 2.781, 24.681], [6.408, 1.344, 23.156], [1.159, 3.932, 24.248], [8.157, 2.46, 22.867], [6.371, 3.77, 20.764], [2.91, 6.598, 23.15], [8.133, 4.922, 20.508], [4.668, 10.437, 22.668], [4.698, 6.115, 18.897], [2.91, 8.034, 24.676], [4.665, 5.188, 22.669], [4.66, 3.931, 24.251], [2.92, 3.794, 20.693], [2.752, 7.109, 17.293], [1.132, 10.064, 20.584], [8.16, 7.711, 22.864], [1.09, 3.457, 19.051], [4.763, 2.949, 15.427], [8.158, 5.184, 22.67], [2.833, 7.546, 19.36], [9.918, 7.501, 19.274], [2.77, 2.323, 19.26], [4.662, 7.712, 22.862], [9.907, 1.345, 23.153], [2.884, 9.045, 20.883], [9.842, 3.76, 20.79], [4.935, 0.738, 18.796], [6.356, 6.326, 20.965], [8.159, 10.435, 22.671], [6.462, 2.292, 19.371], [6.409, 5.222, 24.628], [9.85, 1.041, 20.998], [2.974, 6.31, 20.994], [8.581, 0.672, 15.572], [1.158, 10.437, 22.666], [9.865, 2.262, 19.338], [9.912, 8.033, 24.677], [4.64, 10.125, 20.601], [4.663, 9.182, 24.251], [1.157, 2.46, 22.859], [1.097, 4.856, 20.573], [4.657, 3.372, 18.824], [6.356, 1.085, 21.0], [9.855, 6.29, 20.991], [6.411, 6.595, 23.154], [4.66, 2.462, 22.861], [9.909, 6.596, 23.152], [6.41, 10.472, 24.629], [2.911, 10.474, 24.619], [1.158, 8.687, 19.055], [2.907, 2.784, 24.674], [6.15, 8.587, 17.286], [4.663, 4.905, 20.535], [3.127, 1.117, 20.926], [9.91, 2.783, 24.678], [9.872, 8.985, 20.772], [8.101, 0.99, 19.035], [2.457, 2.445, 17.028], [3.452, 9.722, 16.991], [1.373, 8.225, 15.217], [8.104, 6.277, 19.016], [8.494, 6.098, 15.214], [1.085, 1.819, 16.189], [5.589, 1.635, 13.191], [7.89, 3.274, 14.743], [5.492, 0.542, 16.055], [4.958, 9.998, 17.354], [4.966, 7.566, 12.383], [4.569, 8.672, 19.134], [0.082, 2.679, 14.962], [7.309, 4.999, 14.994], [6.456, 8.04, 14.579], [8.244, 8.747, 18.838], [4.074, 4.883, 16.865], [9.008, 1.941, 14.641], [6.35, 5.594, 13.631], [8.079, 8.558, 16.059], [3.823, 10.204, 14.263], [4.607, 1.494, 14.649], [1.207, 0.972, 19.224], [1.27, 7.14, 16.37], [6.466, 9.03, 20.707]]}, "structure_after_r2SCAN": {"cell_angstrom": [10.5, 10.5, 30.0], "elements": "Si Si Si O O O O O Si O O O O O O O O O Si O Si O O O Si O O O O O Si O Si O O Si Si O Si Si Si O O O Si O O O Si O O Si O Si Si O O O O O O O O Si O O O Si Si O Si Si Hf O O Hf Hf O Hf O O O O O O Hf O Hf O Hf Hf O O Hf Hf O O O O Hf O O Hf O O O O Hf Hf Hf O Hf O O O O O Hf O O O O O Hf O Hf Hf O Hf O O O Hf O Hf O O O O O Hf O O O O O O O O O V O O O V O O O V O O La V O La O V O V O", "tags": "10100011001001011011010010101011010110001111011001101101000110010101100012212221222112122222121212221112112111221111212111212122111122222121112111111111111111111111111111", "positions_angstrom": [[4.856, 8.73, 11.235], [5.356, 6.507, 5.938], [5.215, 2.505, 9.104], [4.18, 5.397, 5.777], [1.628, 4.806, 5.706], [1.114, 8.47, 7.872], [1.652, 10.4, 12.608], [1.784, 5.628, 15.366], [8.049, 5.33, 6.15], [6.78, 2.412, 8.603], [9.184, 1.151, 13.06], [6.089, 2.103, 6.086], [2.906, 4.525, 8.001], [1.275, 0.292, 15.274], [0.042, 10.028, 6.074], [9.261, 3.34, 11.69], [8.101, 3.357, 18.921], [6.75, 5.894, 5.345], [3.624, 5.332, 9.143], [5.762, 10.004, 11.598], [1.043, 8.726, 6.28], [5.449, 8.044, 9.875], [2.514, 9.02, 5.721], [9.442, 9.755, 8.406], [0.63, 1.669, 9.571], [4.476, 9.098, 7.624], [4.136, 6.46, 14.58], [7.927, 3.803, 6.658], [3.349, 9.242, 10.941], [8.487, 1.21, 6.855], [10.133, 4.205, 10.647], [1.938, 0.896, 10.142], [0.017, 8.71, 9.03], [0.498, 5.305, 11.433], [3.513, 2.834, 6.064], [1.944, 10.025, 11.049], [8.92, 1.762, 11.58], [0.571, 7.324, 5.62], [4.574, 1.642, 6.438], [4.758, 7.742, 8.458], [2.366, 0.282, 14.018], [9.859, 1.126, 10.443], [4.975, 1.864, 10.574], [2.92, 1.841, 14.143], [0.358, 5.767, 6.059], [0.695, 3.26, 9.851], [0.762, 9.12, 10.406], [5.62, 6.753, 7.521], [9.351, 6.058, 8.584], [2.988, 5.425, 10.597], [9.068, 4.89, 9.649], [4.083, 9.208, 6.044], [4.866, 4.149, 9.255], [2.024, 5.551, 11.859], [9.804, 0.37, 7.278], [9.666, 7.396, 9.399], [4.896, 7.964, 5.319], [0.142, 5.61, 7.68], [4.504, 1.344, 8.042], [7.4, 1.485, 11.238], [2.653, 4.656, 13.089], [0.369, 1.413, 7.982], [4.37, 0.25, 5.62], [2.655, 6.014, 14.04], [9.456, 5.36, 5.323], [2.074, 6.925, 12.789], [3.315, 7.041, 8.625], [5.511, 7.032, 13.779], [5.903, 1.103, 11.66], [8.207, 6.273, 7.47], [3.06, 4.377, 6.378], [7.349, 2.369, 7.067], [6.427, 7.495, 19.196], [9.888, 5.088, 24.573], [6.391, 7.894, 24.628], [8.177, 10.011, 20.454], [1.141, 9.046, 24.197], [9.89, 10.338, 24.574], [8.138, 3.795, 24.202], [10.345, 1.69, 17.241], [1.14, 7.576, 22.807], [1.138, 5.051, 22.615], [2.888, 5.088, 24.569], [1.11, 6.086, 19.064], [6.294, 5.092, 16.276], [2.89, 1.212, 23.099], [10.178, 7.381, 17.047], [8.141, 9.045, 24.202], [6.386, 2.645, 24.629], [6.388, 1.209, 23.104], [1.139, 3.796, 24.197], [8.137, 2.324, 22.815], [6.35, 3.644, 20.716], [2.89, 6.462, 23.099], [8.109, 4.81, 20.455], [4.648, 10.301, 22.616], [4.685, 6.006, 18.859], [2.89, 7.898, 24.624], [4.645, 5.052, 22.617], [4.64, 3.795, 24.199], [2.897, 3.675, 20.659], [2.777, 7.041, 17.268], [1.122, 9.971, 20.521], [8.14, 7.575, 22.813], [1.065, 3.364, 19.018], [4.809, 2.814, 15.477], [8.138, 5.048, 22.619], [2.819, 7.447, 19.338], [9.904, 7.406, 19.226], [2.742, 2.233, 19.222], [4.642, 7.576, 22.811], [9.887, 1.209, 23.102], [2.868, 8.927, 20.844], [9.817, 3.647, 20.751], [4.936, 0.624, 18.739], [6.336, 6.199, 20.91], [8.139, 10.299, 22.619], [6.446, 2.181, 19.322], [6.389, 5.086, 24.576], [9.844, 0.919, 20.942], [2.953, 6.183, 20.946], [8.576, 0.666, 15.535], [1.138, 10.301, 22.615], [9.844, 2.17, 19.302], [9.892, 7.897, 24.625], [4.626, 10.013, 20.551], [4.643, 9.046, 24.2], [1.137, 2.324, 22.808], [1.073, 4.759, 20.522], [4.624, 3.27, 18.781], [6.339, 0.962, 20.944], [9.841, 6.173, 20.931], [6.391, 6.459, 23.103], [4.64, 2.326, 22.81], [9.888, 6.46, 23.101], [6.39, 10.336, 24.578], [2.891, 10.338, 24.568], [1.155, 8.595, 19.002], [2.887, 2.648, 24.623], [6.124, 8.468, 17.248], [4.645, 4.78, 20.492], [3.09, 0.99, 20.862], [9.89, 2.647, 24.626], [9.861, 8.872, 20.715], [8.088, 0.885, 18.988], [2.427, 2.461, 16.98], [3.414, 9.661, 16.949], [1.452, 8.215, 15.208], [8.089, 6.176, 18.966], [8.479, 6.079, 15.198], [1.064, 1.817, 16.151], [5.633, 1.593, 13.188], [7.898, 3.269, 14.68], [5.523, 0.397, 16.015], [4.934, 9.882, 17.314], [4.955, 7.586, 12.364], [4.547, 8.578, 19.078], [0.09, 2.696, 14.921], [7.301, 4.983, 14.939], [6.457, 8.047, 14.541], [8.227, 8.647, 18.78], [4.059, 4.796, 16.834], [9.013, 1.938, 14.616], [6.349, 5.608, 13.589], [8.074, 8.54, 16.038], [3.816, 10.141, 14.262], [4.65, 1.394, 14.644], [1.189, 0.874, 19.143], [1.293, 7.132, 16.356], [6.45, 8.908, 20.656]]}, "run_times": ["melt and quench of 2 cells with the learned potential PET-MAD, 64 runs (170 atoms): 3,049 to 9,246 s each on 4 vCPUs (AMD EPYC).", "r²SCAN relaxation, 128 runs (170 atoms): 120 to 1,245 s each on 16 vCPUs (AMD EPYC, Intel Xeon).", "HSE06 single point, 4 runs (170 atoms): 857 to 1,393 s each on 16 vCPUs (AMD EPYC, Intel Xeon)."]}